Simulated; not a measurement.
{"defect": "a vacancy of O", "place": "7.5 Å from the electrode's outer plane at interface 1, in the amorphous Al₂O₃", "stack": "amorphous Al₂O₃ between Pt(111) electrodes", "series": ["A vacancy of O, in a stack of amorphous Al₂O₃ between Pt(111) electrodes, by its depth"], "model": "The clean cell has 220 atoms and an area of 101 Å², with sides of 10.0 and 10.0 Å. It repeats the electrode and the oxide with no vacuum, so it's a shorted capacitor with two interfaces, whose outer planes of metal are 18.4 Å apart. The electrode is 5 atomic planes of fcc Pt(111). It has r²SCAN's lattice. The oxide has its exact formula, with no further oxygen for the electrode. So thin a glass lies partly in layers along the electrodes. In r²SCAN this glass's bands lie about 0.5 eV lower in its middle than near its faces, which a charged defect feels, and which the given edges average out. The learned potential PET-MAD melted the oxide and cooled it over 19 ps to its bulk's density, with springs that kept the electrode whole and the layers from mixing. r²SCAN took the lowest of 3 such stacks, tried 14 local disturbances on it (none of the last round lowered it by over 0.06 eV), and relaxed its atoms and period. It is one model, and a real interface has many structures. A barrier comes from a straight line through the oxide's inner potentials, extended towards the metal, though in a glass they can bend. ", "method": "Plane-wave PAW DFT, with waves that fade out about a cutoff of 510 eV and end at 561, a shifted 2×2×1 k-mesh and 0.2 eV of Gaussian smearing, extrapolated to none. The meta-GGA r²SCAN and the screened hybrid HSE06 each relaxed all the atoms, and the meta-GGA LAK is a single point on r²SCAN's structures. Each functional's last run had a search for lower electronic states, and a free spin unless a note says otherwise. A hybrid gives the oxide the widest gap of these, and is the least suited to the metal. The learned potential PET-MAD relaxed 26 starts at this site. r²SCAN relaxed 3 of the resulting forms and the unrelaxed site, and then the lowest with its ions moved as for a higher and a lower charge. HSE06 began from r²SCAN's lowest, from any near rival of another charge, from the unrelaxed site, and with those moves if a level lay near the Fermi level. Before r²SCAN's lowest form was chosen, another learned potential relaxed 64 distortions of the best so far, which gave no new form to try. The lattice is the clean stack's. Every formation energy includes r²SCAN's step to a 4×4×1 mesh, which is +0.00 eV. The oxide's band edges are its bulk's in the same functional, lined up by the potential at its inner atoms. A glass's lie in the tails of its bands. The cell is neutral, so any charge on the defect comes from the electrodes, whose Fermi level sets it. Every value is for this cell's 9.9 × 10¹³ defects per cm², with no correction to a lone defect. Inside the oxide that density favours smaller charges, lowers a positive defect's levels and raises a negative one's. No value has vibrations or temperature.", "known_errors": "Against 10 measured barriers for electrons, in stacks with stoichiometric interfaces, HSE06 was 1.34 eV off on average (42% of their size), mostly too low. That failed our check, as it did no better between like cases than predicting no change. Against 8 measured barriers for electrons, in stacks with oxidised interfaces, HSE06 was 0.80 eV off on average (25% of their size), mostly too low. That failed our check, as it did no better between like cases than predicting no change. A defect's shift of the barrier had the measured sign in 9 of 9 cases in HSE06, as a median over sites, though 7 of those medians were under 0.1 eV. No formation energy or size of a shift was checked. Where this model's barriers differ from a real gate's, a defect inside the oxide can take another charge there, and its energy differs by about its charge times that. In r²SCAN, doubling the cell's area (at one k-point) lowered the formation energies of charged defects inside the oxide by 0.07 to 0.21 eV in HfO₂ (four cases, averaging 3.5% of their mean size) and by 0.4 to 0.5 eV in SiO₂ (three, 23%). It moved two in amorphous Al₂O₃ by −0.1 and +0.7 eV, the second of which had rebuilt the small cell's glass, and two at an interface by up to 0.06 eV. A harder search, from other random starts, agreed within 0.02 eV in 22 of 23 sampled cases, and lowered one O vacancy in a glass by 1.4 eV (23%). Both used only PET-MAD. Further starts from another learned potential lowered 5 of 50 cases by over 0.1 eV, by a median of 0.4 eV (19%) and up to 4.8, and the method says whether this case had those. No search annealed, so a lower form can still be missed, above all in a glass.", "notes": ["In r²SCAN Al169 has left its site, 8.4 Å from the electrode's outer plane at interface 1, in the amorphous Al₂O₃, for a place 1.8 Å away and 9.0 Å from the electrode's outer plane at interface 1, in the amorphous Al₂O₃. So the values are of the defect together with that rearrangement.", "In HSE06 and r²SCAN the bonding also changed over 5 Å from the defect (9 bonds), which is particular to this model, and the bands' shifts include that dipole. Atoms there moved by up to 1.3 Å, so in another cell the energy could differ by half an eV or more.", "By a continuum model that is good to about a factor of two, with a charge of +2 its periodic copies raise the formation energy by roughly 0.5 eV, against a lone defect's between the same electrodes.", "With a free spin HSE06 makes a false magnet of this electrode (0.50 μB on its average atom), so its values here have no spin.", "With a free spin LAK makes a false magnet of this electrode (0.47 μB on its average atom), so its values here have no spin."], "conventions": "A formation energy exchanges atoms with O₂ molecules. Edges and peaks count from the Fermi level, and the near atoms' places from the defect, with z rising through the oxide from interface 1 to 2. The barrier runs from the Fermi level to the oxide's conduction edge, and HSE06's is for its own relaxed stack. The bands' shift fades towards a far electrode because the two are shorted. A peak is one in the density of Kohn–Sham states on the oxide's atoms near the defect, between −5 and +2.8 eV, and isn't a charge transition level. An orbital of both spins that lay wholly on those atoms would count as two states. The defect's charge state counts from the clean site, and is inferred from the count of electrons, the spin and the electrode's gain of Bader electrons, where those agree. Other charge states are given if they were found within 0.7 eV in r²SCAN, or 0.35 in HSE06. The electrode's gain is a tenth to four fifths of the charge, since the oxide's polarisation offsets part of it, and its outer layer can take part. The energy of moving this site's O atom elsewhere is the vacancy's formation energy plus that of the O in its new place, in a separate cell with r²SCAN's structure, so the two don't interact. A negative scavenging energy means that the electrode's interior would take it. An O that is added at the interface often takes another's site and pushes that one along it or into the oxide, so its energy depends on this model's structure.", "the_site_in_the_clean_stack_in_r²SCAN": [{"atom": "O166", "bonds_angstrom": ["Al 1.72", "Al 1.77", "Al 1.89"], "bader_charge": -1.73}], "formation_energy_eV": {"HSE06": 2.95, "LAK": 3.63, "r²SCAN": 3.44}, "inferred_charge_state": {"HSE06": "+2", "LAK": "+2", "r²SCAN": "+2"}, "scavenging_energies_eV": {"between the electrode's inner atoms": {"HSE06": 3.79, "LAK": 4.52, "r²SCAN": 4.32}}, "moving_its_O_to_the_nearer_interface_eV": {"HSE06": 2.14, "LAK": 2.71, "r²SCAN": 2.45}, "electron_barrier_of_the_clean_interface_eV": {"HSE06": 2.93, "LAK": 2.68, "r²SCAN": 2.67}, "agreement_of_the_functionals": {"formation_energy": "the same sign in all, with a spread of 0.68 eV, or 20% of its mean size"}, "relaxed_structure": {"HSE06": {"bonds_angstrom": {"Al169": {"O215": 1.72, "O139": 1.78, "O182": 1.8, "O220": 1.8}, "Al102": {"O186": 1.69, "O82": 1.75, "O119": 1.83, "O201": 1.93}, "Al95": {"O113": 1.8, "O119": 1.82, "O109": 1.85, "O112": 1.86, "O158": 1.92}}, "distances_across_the_vacancy_angstrom": {"Al102–Al95": {"now": 3.29, "clean": 2.93}, "Al169–Al102": {"now": 4.75, "clean": 3.08}, "Al169–Al95": {"now": 4.97, "clean": 3.23}}, "new_bonds_between_host_atoms_angstrom": {"Pt58–Pt72": 2.78, "Pt62–Al149": 2.52, "O92–Al152": 1.86, "Al104–O118": 1.93, "Al104–O189": 2.07, "O113–Al200": 1.85, "O117–Al143": 2.05, "Al137–O180": 1.78, "Al150–O192": 1.94, "Al169–O182": 1.8, "Al169–O220": 1.8}, "broken_bonds_angstrom": {"Pt72–O183": 3.14, "Al80–O113": 2.98, "O82–Al173": 3.06, "O92–Al155": 2.75, "Al104–O113": 3.63, "O119–Al173": 2.79, "Al137–O182": 3.31, "Al143–O220": 2.7, "Al146–O158": 3.24, "Al146–O213": 3.22, "O157–Al200": 3.01, "Al169–O193": 3.16, "O180–Al217": 3.55}, "largest_move_of_a_host_atom_angstrom": {"within 5 Å": 1.81, "beyond": 1.29}, "near_atoms_angstrom": {"Al102": [1.71, 0.18, 1.05], "O119": [1.81, -0.93, -0.4], "Al95": [0.83, -0.89, -1.93], "O113": [-0.45, 0.34, -2.23], "O109": [-0.55, -1.94, -1.29], "O82": [2.05, 1.66, 0.19], "Al200": [-1.84, -0.78, -1.76], "O186": [0.99, 0.61, 2.52], "O215": [-2.69, -0.73, -0.17], "O98": [-0.33, 2.89, 0.56], "O139": [-1.59, -0.58, 2.56], "Al187": [0.98, 2.9, -0.69], "O193": [-2.68, 1.77, 0.67], "Al169": [-2.79, -1.29, 1.45], "Al195": [-1.83, 2.85, -0.48], "O191": [-0.52, 2.92, -1.78], "O201": [2.64, -1.25, 1.96], "O158": [2.21, 0.14, -2.78], "O112": [0.79, -1.96, -3.46], "O220": [-4.05, -0.14, 2.04], "O182": [-3.13, -3.04, 1.57]}}, "r²SCAN": {"bonds_angstrom": {"Al169": {"O215": 1.72, "O139": 1.78, "O182": 1.79, "O220": 1.81}, "Al102": {"O186": 1.7, "O82": 1.76, "O119": 1.84, "O201": 1.92}, "Al95": {"O113": 1.8, "O119": 1.82, "O109": 1.85, "O112": 1.86, "O158": 1.92}}, "distances_across_the_vacancy_angstrom": {"Al102–Al95": {"now": 3.28, "clean": 2.94}, "Al169–Al102": {"now": 4.74, "clean": 3.08}, "Al169–Al95": {"now": 4.96, "clean": 3.22}}, "new_bonds_between_host_atoms_angstrom": {"Pt62–Al149": 2.52, "O92–Al152": 1.87, "Al104–O118": 1.94, "Al104–O189": 2.03, "O113–Al200": 1.85, "O117–Al143": 2.03, "Al137–O180": 1.78, "Al150–O192": 1.93, "Al169–O182": 1.79, "Al169–O220": 1.81, "Al190–O193": 2.29}, "broken_bonds_angstrom": {"Al80–O113": 3.03, "O82–Al173": 2.99, "O92–Al155": 2.81, "Al93–O186": 3.11, "Al104–O113": 3.66, "Al106–O161": 2.36, "O119–Al173": 2.72, "Al137–O182": 3.28, "Al143–O220": 2.63, "Al146–O158": 3.25, "Al146–O213": 3.29, "Al149–O189": 2.34, "O157–Al200": 3.04, "Al169–O193": 3.14, "O180–Al217": 3.54}, "largest_move_of_a_host_atom_angstrom": {"within 5 Å": 1.82, "beyond": 1.21}}}, "other_minima_without_the_electronic_search": {"HSE06": [{"eV_higher": 3.15}], "r²SCAN": [{"eV_higher": 2.72}]}, "electrons": {"HSE06": {"oxide_edges_nearest_the_defect_in_the_clean_stack_eV": {"valence": -2.7, "conduction": 2.74}, "those_edges_as_the_layer_of_defects_shifts_them_eV": {"valence": -3.11, "conduction": 2.33}, "peaks_that_it_adds_in_that_gap": "none found", "bader_electrons_gained_by_the_electrode": 1.12, "bader_charges": {"Al169": 2.57, "Al102": 2.56, "Al95": 2.58}, "their_changes_from_the_clean_stack": {"Al169": 0.0, "Al102": -0.01, "Al95": -0.01}, "shift_of_the_oxide's_bands_eV_by_distance_from_that_interface": {"4 Å": -0.5, "6 Å": -0.47, "10 Å": -0.26, "12 Å": -0.26, "15 Å": -0.14}}, "LAK": {"oxide_edges_nearest_the_defect_in_the_clean_stack_eV": {"valence": -2.01, "conduction": 2.47}, "those_edges_as_the_layer_of_defects_shifts_them_eV": {"valence": -2.35, "conduction": 2.13}, "peaks_that_it_adds_in_that_gap": "none found", "bader_electrons_gained_by_the_electrode": 1.17, "bader_charges": {"Al169": 2.58, "Al102": 2.58, "Al95": 2.6}, "their_changes_from_the_clean_stack": {"Al169": 0.0, "Al102": -0.02, "Al95": -0.01}, "shift_of_the_oxide's_bands_eV_by_distance_from_that_interface": {"4 Å": -0.49, "6 Å": -0.45, "10 Å": -0.23, "12 Å": -0.25, "15 Å": -0.12}}, "r²SCAN": {"oxide_edges_nearest_the_defect_in_the_clean_stack_eV": {"valence": -1.91, "conduction": 2.46}, "those_edges_as_the_layer_of_defects_shifts_them_eV": {"valence": -2.24, "conduction": 2.13}, "peaks_that_it_adds_in_that_gap": "none found", "bader_electrons_gained_by_the_electrode": 1.14, "bader_charges": {"Al169": 2.58, "Al102": 2.57, "Al95": 2.59}, "their_changes_from_the_clean_stack": {"Al169": 0.0, "Al102": -0.02, "Al95": -0.01}, "spin_on_the_near_atoms_muB": 0.0, "shift_of_the_oxide's_bands_eV_by_distance_from_that_interface": {"4 Å": -0.48, "6 Å": -0.45, "10 Å": -0.22, "12 Å": -0.24, "15 Å": -0.11}}}, "run_times": ["search of the defect's forms with the learned potential PET-MAD, 3 runs (219 to 221 atoms): 181 to 451 s each on 16 vCPUs (AMD EPYC).", "relaxation with r²SCAN, 20 runs (219 to 221 atoms): 62 to 1,182 s each on 16 vCPUs (AMD EPYC, Intel Xeon, Intel Xeon 6975P-C).", "single point with r²SCAN, 4 runs (219 to 221 atoms): 890 to 1,507 s each on 16 vCPUs (AMD EPYC, Intel Xeon, Intel Xeon 6975P-C).", "relaxations with a learned potential, and not DFT, 3 runs (219 to 221 atoms): 7 to 13 s each on one shared H100.", "single point with r²SCAN, 3 runs (220 to 221 atoms): 96 to 277 s each on 32 vCPUs (AMD EPYC, AMD EPYC 9755).", "single point with r²SCAN (219 atoms): 12 s on one H100.", "relaxation with r²SCAN, 4 runs (220 to 221 atoms): 12 to 18 s each on one H100.", "single point with HSE06, 2 runs (220 atoms): 48 to 254 s each on one H200.", "relaxation with HSE06, 4 runs (219 to 220 atoms): 21 to 45 s each on one H100.", "single point with HSE06, 3 runs (219 to 221 atoms): 46 to 48 s each on one H100.", "single point with LAK, 4 runs (220 to 221 atoms): 263 to 2,318 s each on 16 vCPUs (AMD EPYC, Intel Xeon 6975P-C).", "single point with LAK (219 atoms): 18 s on one H100.", "survey of an interstitial's places with the learned potential PET-MAD, 2 runs (221 atoms): 98 to 102 s each on 16 vCPUs (AMD EPYC).", "single point with PBEsol, 3 runs (220 to 221 atoms): 313 to 1,290 s each on 16 vCPUs (AMD EPYC, AMD EPYC 9755).", "single point with HSE06 (221 atoms): 2,795 s on 32 vCPUs (AMD EPYC 9755)."]}